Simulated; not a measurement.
{"formula": "OsO4", "space_group": "I-42m", "property": "electric field gradients and quadrupole couplings", "method": {"name": "r²SCAN+rVV10", "program": "dft", "known_error": "These runs use's own PAW data, which differ from the ground state's."}, "notes": ["The gradients are for atoms at rest. Vzz is the tensor's principal value of largest size. A coupling is the size of eQVzz/h, for the isotope's tabulated quadrupole moment Q (Stone, IAEA, INDC(NDS)-0833, 2021).", "Spin–orbit coupling is left out, which can move the gradients at and beside Os. In our tests it moved some heavy elements' by next to nothing, and Bi's in Bi₂Se₃ by over half.", "We haven't compared a gradient at Os with measurement, so the known error doesn't cover it.", "The remaining notes are on the crystal's structure and ground state.", "In a crystal of molecules, the gap in r²SCAN+rVV10 was typically 35 to 45% narrower than by G₀W₀ in our tests."], "structure": {"cell": {"a": 4.34, "c": 7.984}, "sites": [["Os", "2a", 0, 0, 0], ["O", "8i", 0.2267, 0.2267, 0.1219]], "relaxed_in": "r²SCAN+rVV10", "starting_structure": "a calculated one from the Materials Project"}, "values": {"sites": {"Os": {"Vzz_1e21_V_per_m2": 1.44, "asymmetry": 0.0, "Vzz_axis": "along c", "isotope": "189Os", "quadrupole_coupling_size_MHz": 29.9, "highest_NQR_line_MHz": 14.9}, "O": {"Vzz_1e21_V_per_m2": 4.34, "asymmetry": 0.02, "isotope": "17O", "quadrupole_coupling_size_MHz": 2.69, "highest_NQR_line_MHz": 0.807}}}, "ground_state": {"method": "r²SCAN+rVV10", "program": "dft", "energy_above_hull_meV_per_atom": 6, "magnetic_order": "none"}, "notes_on_the_results": {"notes": ["By Löwdin's projections in the DFT code, Os's d orbitals hold 5.40 electrons, and dxy + dx²−y² − (dxz + dyz)/2 − dz² is 0.00, with z along the axis of Vzz. These counts move charge from anions to cations, so they compare only between sites with like neighbours, and to about 0.03 electron. A positive imbalance makes Vzz more positive, but uneven p orbitals, which aren't counted, often outweigh it.", "The remaining notes are on the crystal's structure and ground state.", "The crystal's relaxation began in space group C2 with 5 atoms in the primitive cell, and ended within 0.03 Å of the higher symmetry of space group I-42m.", "The crystal lies 6 meV per atom above another structure of this formula, one from the Materials Project in space group C2/c."]}, "run_times": {"this_property": ["r²SCAN+rVV10 single point with electric field gradients (5 atoms, 600 k-points): 12 s on 4 vCPUs (Intel Xeon).", "r²SCAN+rVV10 single point (5 atoms, 600 k-points): 10 s on 4 vCPUs (AMD EPYC).", "Together these used 88 vCPU-seconds."]}}